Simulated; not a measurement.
{"formula": "C24H34N4O6", "space_group": "P-1", "property": "effective masses", "method": {"name": "r²SCAN+rVV10 without spin–orbit coupling or phonons, as the bare bands' conductivity masses, averaged over each edge's carriers at 300 K", "program": "The DFT code and BoltzTraP2 26.3.1"}, "notes": ["A carrier's mass is the harmonic mean over directions.", "The distance to the next band is the least at one k-point, among the states within 0.1 eV of the edge.", "Values are capped at 50 mₑ. A heavier mass is only rough, and the interpolation's noise can make it far too light.", "Coordinates of k are in the reciprocal axes of the conventional cell.", "The remaining notes are on the crystal's structure and ground state.", "In a crystal of molecules, the gap in r²SCAN+rVV10 was typically 35 to 45% narrower than by G₀W₀ in our tests."], "structure": {"cell": {"a": 5.282, "b": 6.437, "c": 16.722, "alpha": 93.11, "beta": 91.68, "gamma": 102.15}, "sites": [["C", "2i", 0.0033, 0.4105, 0.1059], ["C", "2i", 0.0151, 0.7872, 0.3651], ["C", "2i", 0.0937, 0.8972, 0.2976], ["C", "2i", 0.1286, 0.622, 0.3865], ["C", "2i", 0.1409, 0.2271, 0.1126], ["C", "2i", 0.1754, 0.5607, 0.828], ["C", "2i", 0.2852, 0.8338, 0.2538], ["C", "2i", 0.2922, 0.2001, 0.0378], ["C", "2i", 0.3219, 0.5696, 0.3389], ["C", "2i", 0.3733, 0.8607, 0.5849], ["C", "2i", 0.4306, 0.0152, 0.0385], ["C", "2i", 0.4397, 0.2857, 0.4179], ["H", "2i", -0.0006, 0.0798, 0.1212], ["H", "2i", 0.0092, 0.027, 0.2787], ["H", "2i", 0.1124, 0.6067, 0.9505], ["H", "2i", 0.0712, 0.5335, 0.4382], ["H", "2i", 0.1333, 0.1719, 0.5976], ["H", "2i", 0.1444, 0.5613, 0.1035], ["H", "2i", 0.1605, 0.1785, 0.9847], ["H", "2i", 0.2197, 0.8068, 0.5386], ["H", "2i", 0.271, 0.2562, 0.1662], ["H", "2i", 0.2845, 0.8663, 0.6426], ["H", "2i", 0.2893, 0.8681, 0.0481], ["H", "2i", 0.3559, 0.9128, 0.2006], ["H", "2i", 0.4095, 0.3823, 0.7907], ["H", "2i", 0.434, 0.3483, 0.0305], ["H", "2i", 0.4174, 0.6122, 0.689], ["H", "2i", 0.4296, 0.9617, 0.9103], ["H", "2i", 0.474, 1.0196, 0.5711], ["O", "2i", 0.2086, 0.6736, 0.7709], ["O", "2i", 0.2944, 0.4034, 0.8388], ["O", "2i", 0.2922, 0.2923, 0.4726], ["N", "2i", 0.3965, 0.6741, 0.2733], ["N", "2i", 0.4531, 0.4102, 0.3534]], "relaxed_in": "r²SCAN+rVV10", "starting_structure": "a measured one from the Crystallography Open Database"}, "values": {"electron_mass_mₑ": 3.2, "electron_masses_by_direction_mₑ": {"along [1−10]": 1.4, "at 10° from [110]": 4.8, "normal to the ab plane": "over 50"}, "electron_density_of_states_mass_mₑ": 3.3, "effective_density_of_conduction_states_at_300_K_per_cm3": 1.5e+20, "conduction_bottom_at": "zone-boundary point k = (0.5, 0, 0)", "distance_to_the_next_conduction_band_eV": 0.06, "hole_mass_mₑ": 3.3, "hole_masses_by_direction_mₑ": {"at 3° from b": 1.4, "at 4° from the normal to the bc plane": 4.9, "normal to the ab plane": "over 50"}, "hole_density_of_states_mass_mₑ": 4.0, "effective_density_of_valence_states_at_300_K_per_cm3": 2e+20, "valence_top_at": "zone-boundary point k = (0.5, 0, 0)", "distance_to_the_next_valence_band_eV": 0.02}, "ground_state": {"method": "r²SCAN+rVV10", "program": "dft", "energy_above_hull_meV_per_atom": 119, "magnetic_order": "none"}, "notes_on_the_results": {"notes": ["Electrons, whose edge lies at the zone-boundary point k = (0.5, 0, 0): 1.40 mₑ along [1−10], 4.77 at 10° from [110] and 1300 normal to the ab plane, with a harmonic mean of 3.24. Their density-of-states mass, with all bands and valleys, is 3.35 mₑ. At the edge's own wavevector, the next band lies 0.12 eV higher. Among the states within 0.1 eV of the edge, that vertical distance falls to about 0.06 eV.", "Holes, whose edge lies at the zone-boundary point k = (0.5, 0, 0): 1.40 mₑ at 3° from b, 4.87 at 4° from the normal to the bc plane and 28000 normal to the ab plane, with a harmonic mean of 3.26. Their density-of-states mass, with all bands and valleys, is 4.04 mₑ. At the edge's own wavevector, the next band lies 0.03 eV lower. Among the states within 0.1 eV of the edge, that vertical distance falls to about 0.02 eV.", "The remaining notes are on the crystal's structure and ground state.", "Its volume ends 6% smaller than in the measured structure from which it began. The calculation leaves out thermal and zero-point expansion."], "on_the_method": {"known_error": "We have no test on crystals of molecules or on bands as narrow as its electrons' and holes', whose masses depend strongly on the functional, and whose real carriers often hop as small polarons."}}, "run_times": {"this_property": ["r²SCAN+rVV10 single point with band energies, 6 runs (68 atoms, 18 k-points): from 11 s (bands at 1 k-point) to 65 s (bands at 200 k-points) on 16 vCPUs, summing to 4.1 min.", "BoltzTraP2, band interpolation and Boltzmann transport (68 atoms, 7 bands, 369 irreducible k-points): 5 s on 4 vCPUs (Intel Xeon).", "Together these used 66 vCPU-minutes."]}}